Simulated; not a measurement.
{"formula": "Y3MgCu4", "space_group": "R-3m", "property": "plasma frequency and Fermi velocity", "method": {"name": "r²SCAN", "program": "The DFT code and BoltzTraP2 26.3.1", "known_error": "In our tests on 28 metals, its plasma frequencies missed the measured ones by 13% in the median and were mostly too high, most of all in the magnets Fe and FeSn, at 1.7 and 2.6 times the measured."}, "notes": ["BoltzTraP2 interpolated the bands from 396 irreducible k-points. The sums over the Fermi surface are at 300 K, without spin–orbit coupling. The plasma frequency is Drude's, unscreened. All electrons are taken to have one mean free path λ, which isn't calculated. Correlations that make electrons heavier are left out."], "structure": {"cell": {"a": 4.794, "c": 23.553}, "sites": [["Y", "3a", 0, 0, 0], ["Y", "6c", 0, 0, 0.2448], ["Mg", "3b", 0, 0, 0.5], ["Cu", "6c", 0, 0, 0.1236], ["Cu", "6c", 0, 0, 0.377]], "relaxed_in": "r²SCAN", "starting_structure": "a calculated one from the Alexandria database"}, "values": {"plasma_frequency_eV": 4.09, "rms_fermi_velocity_1e5_m_per_s": 4.53, "resistivity_times_mean_free_path_1e-16_ohm_m2": 14.5, "lowest_plasma_frequency_eV": 4.03, "highest_plasma_frequency_eV": 4.21, "resistivity_times_mean_free_path_along_best_axis_1e-16_ohm_m2": 14.2, "resistivity_times_mean_free_path_along_worst_axis_1e-16_ohm_m2": 14.6}, "ground_state": {"method": "r²SCAN", "program": "dft", "energy_above_hull_meV_per_atom": 52, "magnetic_order": "none"}, "notes_on_the_results": {"notes": ["The plasma frequency is 4.03 eV in the ab plane and 4.21 along c, with a root mean square of 4.09. On their own k-mesh, these sums have 0.61 states per eV and atom at the Fermi level.", "The resistivity times λ is 14.6 × 10⁻¹⁶ Ω m² in the ab plane and 14.2 along c, with a harmonic mean of 14.5."]}, "run_times": {"this_property": ["r²SCAN single point with band energies, 2 runs (8 atoms, 256 k-points): 12 s (bands at 58 k-points) and 19 s (bands at 144 k-points) on 4 vCPUs (AMD EPYC).", "r²SCAN single point with band energies, 3 runs (8 atoms, 256 k-points): from 12 s to 12 s (both of those: bands at 320 k-points) on 16 vCPUs, summing to 36 s.", "BoltzTraP2, band interpolation and Boltzmann transport, 3 runs (8 atoms, 5 bands): from 5 s (58 irreducible k-points) to 6 s (396 irreducible k-points) on 4 vCPUs (AMD EPYC), summing to 16 s.", "Together these used 13 vCPU-minutes."]}}